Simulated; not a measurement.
{"formula": "SrPdIn2Sn", "space_group": "I4mm", "property": "band gap", "method": {"name": "HSE06, without phonons or spin–orbit coupling", "program": "dft", "known_error": "In our tests HSE06 closed several narrow gaps, of up to 0.3 eV, and an optical one of 0.75 eV. A zero can also be false where the real crystal has a lower symmetry."}, "values": {"band_gap_eV": 0.0, "band_gap_with_spin_orbit_eV": null}, "structure": {"cell": {"a": 4.593, "c": 12.19}, "sites": [["Sr", "2a", 0, 0, 0], ["Pd", "2a", 0, 0, 0.3816], ["In", "4b", 0, 0.5, 0.2632], ["Sn", "2a", 0, 0, 0.5989]], "relaxed_in": "r²SCAN", "starting_structure": "a guess, made by putting other elements into another crystal's structure, and relaxing or resizing it with learned potentials"}, "ground_state": {"method": "r²SCAN", "program": "dft", "energy_above_hull_meV_per_atom": 0, "band_gap_eV": 0.0, "band_gap_with_spin_orbit_eV": 0.0, "magnetic_order": "none"}, "notes_on_the_results": {"notes": ["HSE06 with spin–orbit coupling wasn't run, since so plain a metal would have no gap with it either."]}, "run_times": {"this_property": ["HSE06 single point with band energies (5 atoms, 147 k-points, bands at 6 k-points): 83 s on 16 vCPUs (AMD EPYC)."]}}